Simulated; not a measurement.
{"formula": "BN", "crystal": "cubic BN", "space_group": "F-43m", "property": "how much a point defect lowers the lattice thermal conductivity", "of": {"defect": "Cr on B's site", "site": "4a (0, 0, 0)", "charge": 1, "unpaired_electrons": 2, "guest's_distance_from_that_site_in_r²SCAN_Å": 0.0, "masses_amu": {"Cr": 52.0, "B": 10.8}, "1e20_per_cm3_as_percent_of_the_atoms": 0.059}, "series": ["Defects on B's site in cubic BN, at a charge of +1, as scatterers of heat", "Cr on B's site in cubic BN, at each charge, as a scatterer of heat", "Cr on B's site in different crystals, at a charge of +1, as a scatterer of heat"], "method": {"programs": "VASP 6.6.1 for the forces, phono3py 4.13 for three-phonon scattering and the Boltzmann equation, FourPhonon 1.3 for four-phonon scattering, and our own scripts for the sum over the three lowest branches, isotope scattering (by Tamura's formula), relaxations, force constants and T-matrix", "steps": ["The defect's spin and starting structure were taken from a separate search of ours in VASP, among several structures.", "It was relaxed in r²SCAN in supercells of 64 and 216 sites, and from r²SCAN's structure in HSE06 and in PBEsol in 64, each at that method's own lattice constants, in a uniform background charge, with its spin held. Since one k-point can distort a defect in the small supercell, r²SCAN relaxed it there with 4 symmetric ones, and the force that one alone then leaves was taken out of the other two methods' relaxations. Its distances and stretching constants are given for the large supercell in r²SCAN, and for the small one in the other two. ", "In each of those, force constants were calculated for the guest and its first neighbours, and for any far-moved or spin-bearing atoms and their neighbours, by moves of ±0.02 Å, with symmetry used for equivalent atoms. In r²SCAN's small supercell that was done for the nearest 17 atoms, out to about the second neighbours, and every method takes the outer ones' part from there. HSE06 and PBEsol take the change from the small supercell to the large one from r²SCAN. Further out, to about 7 Å, the change in the force constants comes from the defect's strain and the pure crystal's third-order constants.", "Each phonon's rate of scattering is the T-matrix's, which holds to all orders for one defect in an endless crystal (after Mingo and others, 2010). It's averaged over the defect's orientations, multiplied by the concentration, and added to the phonon's other rates. A rate that is given for a frequency is a weighted mean over the phonons within about 12% of it, each scaled to it as the fourth power (or within about 20% and as the square, for the pure crystal's). So near a sharp resonance it can be far from the rate at that very frequency. Mass and bonds interfere, so their separate parts don't add up to the whole. A resonance here is a frequency at which one scattering channel's phase shift rises through an odd multiple of π/2, where that channel scatters as strongly as it can. It may be sharp or very broad, and is counted only if the shift goes on by at least 0.1π before it falls back. The shifts are found with the crystal's spectrum smoothed over about 0.2% of its highest frequency, so a resonance that needs a sharper feature of that spectrum, such as a flat band's edge, isn't counted. In 200 tests on coarser grids of frequencies and wavevectors, 96% gave the same result within 3%. In the others the lowest resonance moved by up to 60%, or was found on only one grid.", "The pure crystal was relaxed in each method, at 0 K and with no thermal expansion. HSE06's was relaxed in r²SCAN with the hybrid's change in the forces and stress added, as found in a supercell of 64 atoms.", "Its harmonic force constants come from moving each atom by ±0.02 Å, in r²SCAN in a supercell of 216 atoms. HSE06's and PBEsol's are those, plus the method's own difference from r²SCAN in 64 atoms. Each supercell has one k-point, away from Γ, and a cutoff of 420 eV. The dipoles' long-range part has VASP's Born charges in PBEsol, and the electronic permittivity in r²SCAN from our DFT code. It's multiplied by 0.97 in HSE06 and 0.83 in PBEsol, as fitted to their distant force constants.", "Its third- and fourth-order constants were fitted to the forces in small, randomly shaken supercells, in r²SCAN and in PBEsol. HSE06 has no fit of its own. It takes r²SCAN's, with the third order multiplied by 1.06, the ratio of the two methods' cubic forces in one shaken supercell.", "The conductivity is the lattice's alone, with three-phonon, four-phonon and natural isotope scattering, and is a mean over directions unless one is named. Relaxation times were summed over a mesh of 29,791 wavevectors, except in the three lowest branches, which our own script summed over 6,000 distinct ones that crowd towards Γ. There the three- and four-phonon rates are interpolated, with the three-phonon ones near Γ calculated on meshes two and four times as fine. For longer waves than were calculated, both are taken to fall as the square of the frequency. What the full solution of the Boltzmann equation adds to the relaxation times' result was taken from a mesh of 9,261 wavevectors, and the tunnelling between branches was added."], "known_error": "This method missed our pass mark against measurements at 300 K. For 11 impurities that give few free carriers, r²SCAN's added thermal resistivity is typically off by a factor of 1.6, either way, where the mark was 1.5. The worst three are off by 2.5 to 3, and the conductivity itself typically by 22%. Of 21 pairs of their samples that differ clearly, 15 are in the right order. A twelfth impurity gave no result. It's much worse for dopants that give free carriers. For five in Si, 3C-SiC and GaN, the measured added resistivity is typically four times r²SCAN's, and can be far more, probably because the carriers' own scattering is left out. So these values aren't those of a crystal with that many free carriers. The change in the force constants is cut off beyond the nearest atoms, in every method alike. Against r²SCAN's own forces for a frozen sound wave, on ten dopants, that put the bonds' part of the scattering off by about 10% in the middle of the acoustic band, and by a typical factor of 1.5 (2.7 at worst) at the lowest frequencies tested, either way. Against published calculations of 12 defects, r²SCAN's added resistivity is within 40% for nine. For three shallow dopants it's about two to four times smaller than theirs, which we haven't explained."}, "results": {"r²SCAN": {"mean_conductivity_at_300_K_without_free_carriers_W_per_m_K": {"pure": 788, "1e17 per cm³": 784, "1e18 per cm³": 758, "1e19 per cm³": 631, "1e20 per cm³": 337, "1e21 per cm³": 109}, "defects_per_cm3_that_lower_it_by": {"a tenth": 3.5e+18, "half": 6.7e+19}, "with_1e20_defects_per_cm3": {"fall_at_300_K_percent": 57, "added_thermal_resistivity_at_300_K_m_K_per_kW": 1.7, "conductivity_at_300_K_with_part_of_the_scattering_W_per_m_K": {"the change of mass alone": 364, "the change of the bonds alone": 404}, "other_conductivities_W_per_m_K": {"at 200 K": {"pure": 1530, "with_defects": 494}, "at 400 K": {"pure": 588, "with_defects": 301}, "at 600 K": {"pure": 414, "with_defects": 256}, "with boundaries that limit free paths to 20 nm, at 300 K": {"pure": 67.5, "with_defects": 56.5}, "with boundaries that limit free paths to 100 nm, at 300 K": {"pure": 216, "with_defects": 136}, "with boundaries that limit free paths to 1000 nm, at 300 K": {"pure": 535, "with_defects": 232}}, "below_which_half_of_the_heat_is_carried_by_relaxation_times_at_300_K": {"frequency_THz": {"pure": 11}, "free_path_nm": {"pure": 270}}, "mean_scattering_rates_of_phonons_at_300_K_per_ns": {"3 THz": {"by_the_defects": 0.63, "by_their_mass_alone": 0.28, "by_their_bonds_alone": 0.21, "in_the_pure_crystal": 5.4}, "4 THz": {"by_the_defects": 2.9, "by_their_mass_alone": 1.1, "by_their_bonds_alone": 0.71, "in_the_pure_crystal": 9.0}, "6 THz": {"by_the_defects": 94, "by_their_mass_alone": 9.1, "by_their_bonds_alone": 4.6, "in_the_pure_crystal": 19}, "8 THz": {"by_the_defects": 370, "by_their_mass_alone": 78, "by_their_bonds_alone": 23, "in_the_pure_crystal": 27}, "12 THz": {"by_the_defects": 79, "by_their_mass_alone": 180, "by_their_bonds_alone": 230, "in_the_pure_crystal": 39}, "16 THz": {"by_the_defects": 100, "by_their_mass_alone": 71, "by_their_bonds_alone": 120, "in_the_pure_crystal": 69}}}, "lowest_resonance": {"frequency_THz": 7.2}, "the_guest's_neighbours": [{"to": "4 N", "distance_Å": 1.77, "stretching_constant_eV_per_Å2": 24.5}], "B's_neighbours_in_the_pure_crystal": [{"to": "4 N", "distance_Å": 1.56, "stretching_constant_eV_per_Å2": 9.3}], "principal_stiffnesses_against_moving_that_atom_alone_eV_per_Å2": {"Cr": [38.1, 38.1, 38.1], "B in the pure crystal": [33.1, 33.1, 33.1]}}, "HSE06": {"mean_conductivity_at_300_K_without_free_carriers_W_per_m_K": {"pure": 879, "1e17 per cm³": 874, "1e18 per cm³": 841, "1e19 per cm³": 693, "1e20 per cm³": 365, "1e21 per cm³": 119}, "defects_per_cm3_that_lower_it_by": {"a tenth": 3.1e+18, "half": 6.2e+19}, "with_1e20_defects_per_cm3": {"fall_at_300_K_percent": 58, "added_thermal_resistivity_at_300_K_m_K_per_kW": 1.6, "conductivity_at_300_K_with_part_of_the_scattering_W_per_m_K": {"the change of mass alone": 395, "the change of the bonds alone": 440}, "other_conductivities_W_per_m_K": {"at 200 K": {"pure": 1720, "with_defects": 541}, "at 400 K": {"pure": 651, "with_defects": 326}, "at 600 K": {"pure": 460, "with_defects": 279}, "with boundaries that limit free paths to 20 nm, at 300 K": {"pure": 69.4, "with_defects": 58.2}, "with boundaries that limit free paths to 100 nm, at 300 K": {"pure": 226, "with_defects": 143}, "with boundaries that limit free paths to 1000 nm, at 300 K": {"pure": 579, "with_defects": 245}}, "below_which_half_of_the_heat_is_carried_by_relaxation_times_at_300_K": {"frequency_THz": {"pure": 11}, "free_path_nm": {"pure": 310}}, "mean_scattering_rates_of_phonons_at_300_K_per_ns": {"3 THz": {"by_the_defects": 0.61, "by_their_mass_alone": 0.27, "by_their_bonds_alone": 0.21, "in_the_pure_crystal": 4.7}, "4 THz": {"by_the_defects": 2.9, "by_their_mass_alone": 0.99, "by_their_bonds_alone": 0.7, "in_the_pure_crystal": 8.4}, "6 THz": {"by_the_defects": 100, "by_their_mass_alone": 8.4, "by_their_bonds_alone": 4.6, "in_the_pure_crystal": 16}, "8 THz": {"by_the_defects": 340, "by_their_mass_alone": 68, "by_their_bonds_alone": 23, "in_the_pure_crystal": 23}, "12 THz": {"by_the_defects": 77, "by_their_mass_alone": 190, "by_their_bonds_alone": 240, "in_the_pure_crystal": 35}, "16 THz": {"by_the_defects": 100, "by_their_mass_alone": 73, "by_their_bonds_alone": 120, "in_the_pure_crystal": 65}}}, "lowest_resonance": {"frequency_THz": 7.1}, "the_guest's_neighbours": [{"to": "4 N", "distance_Å": 1.76, "stretching_constant_eV_per_Å2": 25.9}], "B's_neighbours_in_the_pure_crystal": [{"to": "4 N", "distance_Å": 1.56, "stretching_constant_eV_per_Å2": 10.5}], "principal_stiffnesses_against_moving_that_atom_alone_eV_per_Å2": {"Cr": [39.0, 39.0, 39.0], "B in the pure crystal": [34.8, 34.8, 34.8]}}, "PBEsol": {"mean_conductivity_at_300_K_without_free_carriers_W_per_m_K": {"pure": 844, "1e17 per cm³": 840, "1e18 per cm³": 809, "1e19 per cm³": 670, "1e20 per cm³": 352, "1e21 per cm³": 113}, "defects_per_cm3_that_lower_it_by": {"a tenth": 3.2e+18, "half": 6.3e+19}, "with_1e20_defects_per_cm3": {"fall_at_300_K_percent": 58, "added_thermal_resistivity_at_300_K_m_K_per_kW": 1.7, "conductivity_at_300_K_with_part_of_the_scattering_W_per_m_K": {"the change of mass alone": 381, "the change of the bonds alone": 417}, "other_conductivities_W_per_m_K": {"at 200 K": {"pure": 1640, "with_defects": 515}, "at 400 K": {"pure": 626, "with_defects": 314}, "at 600 K": {"pure": 436, "with_defects": 266}, "with boundaries that limit free paths to 20 nm, at 300 K": {"pure": 69.5, "with_defects": 58.2}, "with boundaries that limit free paths to 100 nm, at 300 K": {"pure": 225, "with_defects": 142}, "with boundaries that limit free paths to 1000 nm, at 300 K": {"pure": 566, "with_defects": 241}}, "below_which_half_of_the_heat_is_carried_by_relaxation_times_at_300_K": {"frequency_THz": {"pure": 11}, "free_path_nm": {"pure": 290}}, "mean_scattering_rates_of_phonons_at_300_K_per_ns": {"3 THz": {"by_the_defects": 0.72, "by_their_mass_alone": 0.3, "by_their_bonds_alone": 0.24, "in_the_pure_crystal": 5.2}, "4 THz": {"by_the_defects": 3.6, "by_their_mass_alone": 1.1, "by_their_bonds_alone": 0.82, "in_the_pure_crystal": 9.2}, "6 THz": {"by_the_defects": 210, "by_their_mass_alone": 9.8, "by_their_bonds_alone": 5.6, "in_the_pure_crystal": 17}, "8 THz": {"by_the_defects": 200, "by_their_mass_alone": 87, "by_their_bonds_alone": 32, "in_the_pure_crystal": 23}, "12 THz": {"by_the_defects": 75, "by_their_mass_alone": 160, "by_their_bonds_alone": 220, "in_the_pure_crystal": 37}, "16 THz": {"by_the_defects": 100, "by_their_mass_alone": 72, "by_their_bonds_alone": 110, "in_the_pure_crystal": 69}}}, "lowest_resonance": {"frequency_THz": 6.8}, "the_guest's_neighbours": [{"to": "4 N", "distance_Å": 1.76, "stretching_constant_eV_per_Å2": 24.3}], "B's_neighbours_in_the_pure_crystal": [{"to": "4 N", "distance_Å": 1.56, "stretching_constant_eV_per_Å2": 10.0}], "principal_stiffnesses_against_moving_that_atom_alone_eV_per_Å2": {"Cr": [36.1, 36.1, 36.1], "B in the pure crystal": [33.0, 33.0, 33.0]}}}, "agreement": "At 300 K, 1e20 of these defects per cm³ lower the mean conductivity by 57% in r²SCAN, 58% in HSE06 and 58% in PBEsol. So the methods agree closely on the added resistivity, whose largest value is 1.06 times the smallest. Beside that of the B that it replaces, the guest's mean stiffness is 15% higher in r²SCAN, 12% higher in HSE06 and 9% higher in PBEsol. In every method the changes of mass and of the bonds scatter about equally. The lowest resonance is at 7.2 THz in r²SCAN, 7.1 THz in HSE06 and 6.8 THz in PBEsol.", "structure": {"host": {"cell_in_Å": {"r²SCAN": {"a": 3.613}, "HSE06": {"a": 3.597}, "PBEsol": {"a": 3.607}}, "sites_in_r²SCAN": [["B", "4a", 0.0, 0.0, 0.0], ["N", "4c", 0.25, 0.25, 0.25]], "starting_structure": "a measured one from the Crystallography Open Database"}, "the_guest's_place_in_r²SCAN_as_fractions_of_the_cell": [0.001, 0.001, 0.999], "nearby_atoms_in_r²SCAN_in_Å_from_the_guest_with_x_along_a_and_y_in_the_plane_of_a_and_b": [["Cr", 0.0, 0.0, 0.0], ["N", 1.02, 1.02, 1.02], ["N", -1.02, -1.02, 1.02], ["N", -1.02, 1.02, -1.02], ["N", 1.02, -1.02, -1.02], ["B", 1.85, 1.85, 0.0], ["B", -1.85, -1.85, 0.0], ["B", -1.86, 0.0, -1.85], ["B", 0.0, 1.85, -1.85], ["B", 1.85, 0.0, 1.86], ["B", 0.0, -1.85, 1.85], ["B", 1.85, -1.86, 0.0], ["B", 0.0, -1.86, -1.85], ["B", 1.85, 0.0, -1.85], ["B", -1.86, 1.85, 0.0], ["B", -1.85, 0.0, 1.85], ["B", 0.0, 1.85, 1.86]]}, "notes": {"on all the methods": ["These values are for this defect alone, spread at random, with no clusters or precipitates. The higher concentrations may be far more than the crystal can dissolve.", "A charged defect comes with free carriers or with other defects that balance its charge, and their own scattering is left out, as is any heat that carriers conduct. For a shallow dopant, the free carriers can scatter more than the dopant does.", "The charge's pull on the ions is included only within the supercell. In 16 tests in r²SCAN, carrying it on to 11 Å by Coulomb's law typically raised the added resistivity by about 10% (from −4 to +21%), so it's probably a little low here, unless other charges screen that pull. The rates at the lowest frequencies typically rose by half, and at most nearly threefold, while some others fell. In 56 more tests it moved the lowest resonance by over 10% in about a tenth, and at most by a factor of two.", "Scattering by the defect's spin, or by its hopping between equivalent distortions, is left out.", "Spin–orbit coupling is left out.", "In r²SCAN, the added resistivity at 1e20 per cm³ changes by 1.7% without the finest mesh of wavevectors, by relaxation times, and by 0.45% if the second neighbours' own force constants come from the strain alone.", "In the small supercell, one k-point leaves a force of up to 0.18 eV/Å in r²SCAN on the structure that was relaxed with several. So the defect feels its periodic images strongly there, and the other methods' differences from r²SCAN are less sure.", "The pure crystal's own force constants and scattering rates were calculated once beforehand, in 86 core-hours, which the runs below leave out.", "VASP prints its BRMIX warning once in a charged cell's first, rough run, since that starts from neutral atoms' density. That one is harmless."]}, "run_times": ["r²SCAN relaxation in VASP, 2 runs (64 to 216 atoms): 353 to 1,785 s each on 32 vCPUs (AMD EPYC).", "r²SCAN relaxation in VASP (64 atoms): 64 s on 16 vCPUs (AMD EPYC).", "r²SCAN force constants in VASP (64 atoms): 647 s on 16 vCPUs (AMD EPYC).", "the change in the force constants, and the supercell's stability, 4 runs: 1 to 3 s each on 4 vCPUs (AMD EPYC, Intel Xeon).", "r²SCAN force constants in VASP, 2 runs (216 atoms): 1,704 to 2,737 s each on 32 vCPUs (AMD EPYC).", "the T-matrix, and the Boltzmann equation in phono3py, 3 runs: 340 to 489 s each on 16 vCPUs (AMD EPYC, Intel Xeon).", "the scattering's phase shifts, for any resonances, 3 runs: 104 to 118 s each on 16 vCPUs (AMD EPYC).", "HSE06 relaxation in VASP (64 atoms): 274 s on 16 vCPUs (Intel Xeon).", "HSE06 single point, with the orbitals' phases, in VASP (64 atoms): 168 s on 16 vCPUs (AMD EPYC).", "HSE06 force constants in VASP (64 atoms): 972 s on 16 vCPUs (AMD EPYC).", "PBEsol relaxation in VASP (64 atoms): 58 s on 16 vCPUs (AMD EPYC).", "PBEsol force constants in VASP (64 atoms): 209 s on 16 vCPUs (Intel Xeon)."]}